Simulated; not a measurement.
{"formula": "LaRhSe3", "space_group": "Pnma", "property": "band gap", "method": {"name": "HSE06, without phonons or spin–orbit coupling, but for the values that name the coupling", "program": "dft"}, "values": {"band_gap_eV": 0.71, "gap_type": "direct", "valence_top_at": "Γ", "conduction_bottom_at": "Γ", "least_direct_gap_eV": 0.71, "band_gap_with_spin_orbit_eV": 0.65}, "structure": {"cell": {"a": 8.174, "b": 3.999, "c": 13.646}, "sites": [["La", "4c", 0.1051, 0.25, 0.1707], ["Rh", "4c", 0.329, 0.25, 0.951], ["Se", "4c", -0.0003, 0.25, 0.3994], ["Se", "4c", 0.1804, 0.25, 0.7884], ["Se", "4c", 0.3444, 0.25, 0.501]], "relaxed_in": "r²SCAN", "starting_structure": "a calculated one from the Open Quantum Materials Database"}, "ground_state": {"method": "r²SCAN", "program": "dft", "energy_above_hull_meV_per_atom": 4, "band_gap_eV": 0.4, "magnetic_order": "none"}, "notes_on_the_results": {"notes": ["The gap with spin–orbit coupling is HSE06's, less the 0.06 eV that the coupling takes from the gap in r²SCAN on this structure."], "on_the_method": {"known_error": "In our tests on 13 compounds of Ru, Rh or Os without moments, to which it gave under 2.3 eV, HSE06's gap was always wider than the measured one, by 0.35 eV on average."}}, "run_times": {"this_property": ["HSE06 single point with band energies (20 atoms, 32 k-points, bands at 4 k-points): 64 s on 32 vCPUs (AMD EPYC).", "HSE06 single point (20 atoms, 32 k-points): 4.0 min on 32 vCPUs (AMD EPYC).", "r²SCAN+SOC single point with band energies (20 atoms, 36 k-points, with a search for the band edges over many further k-points): 58 s on 16 vCPUs (AMD EPYC).", "Together these used 3.0 vCPU-hours.", "Of these, the runs added for a study of the band edges with spin–orbit coupling (methods run: r²SCAN+SOC) used 15 vCPU-minutes.", "A calculation may also rest on runs that weren't added for it."]}}